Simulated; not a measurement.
{"formula": "Rb2AgAs3Se6", "space_group": "P2_1/c", "property": "point defect", "of": {"defect": "As on Ag's site"}, "method": {"name": "HSE06 supercell at one k-point, with the atoms held where r²SCAN+rVV10 left them after a search in PBEsol, and corrected for its size", "program": "VASP 6.6.1, with our DFT code for the band gap and the permittivities, and pydefect 0.10.1 for the correction"}, "notes": ["Charges from +4 to 0 were calculated, in a supercell of 96 atoms whose images lie 14.9 Å apart. There, at one mean-value k-point, away from Γ, VASP relaxed 18 defect structures with PBEsol, and then, with r²SCAN+rVV10, the best at each charge that the defect held. A relaxation stops, often at its first step in the second functional, once it is predicted to gain under 4 meV more in the first or 8 meV in the second, and that gain is counted. One that runs out of steps may have up to 50 meV left. The size correction (after Kumagai and Oba) uses a static permittivity of 8.1 to 10.9 by axis.", "Only the nearest neighbours are listed, so longer bonds may be left out.", "The remaining notes are on the crystal's structure and ground state.", "r²SCAN+rVV10 puts Cu's and Ag's filled d levels too high, so such a compound's gap is typically 0.6 to 1.1 eV too narrow, and can close."], "caution": "Some of these results are doubtful; see the notes after them.", "structure": {"cell": {"a": 12.712, "b": 7.702, "c": 18.233, "beta": 128.44}, "sites": [["Rb", "4e", 0.0799, 0.1105, 0.2328], ["Rb", "4e", 0.2763, 0.6299, 0.6104], ["Ag", "4e", 0.0285, 0.0057, 0.425], ["As", "4e", 0.2811, 0.0905, 0.6541], ["As", "4e", 0.3399, 0.5442, 0.3684], ["As", "4e", 0.3898, 0.1613, 0.5065], ["Se", "4e", 0.0858, 0.2358, 0.0505], ["Se", "4e", 0.1578, 0.6783, 0.231], ["Se", "4e", 0.2241, 0.1051, 0.9182], ["Se", "4e", 0.2531, 0.5832, 0.9567], ["Se", "4e", 0.3855, 0.2113, 0.8086], ["Se", "4e", 0.4567, 0.2354, 0.6606]], "relaxed_in": "r²SCAN+rVV10", "starting_structure": "a measured one from the Crystallography Open Database"}, "values": {"host_band_gap_eV": 2.14, "stable_charges": [2, 0], "further_charges_may_be_stable": true, "transition_levels": [{"charges": "+2/0", "above_valence_band_eV": 0.7, "below_conduction_band_eV": 1.44}]}, "ground_state": {"method": "r²SCAN+rVV10", "program": "our DFT code", "energy_above_hull_meV_per_atom": 0, "magnetic_order": "none"}, "notes_on_the_results": {"notes": ["VASP then ran HSE06 on three of the defect's structures and on the perfect cell, with the atoms held. Those are the states that were stable in r²SCAN or might become so, and the hybrid hasn't tested any other charge. The valence-band top is the perfect cell's highest level, moved by r²SCAN's step from its k-point to the true top, and the gap of 2.1 eV is HSE06's by our DFT code.", "As the Fermi level rises through the gap, the defect's charge goes from +2 to 0. (+2/0) lies 0.70 eV above the valence-band top and 1.44 eV below the conduction-band bottom. It takes more than one electron at once (negative U), and there the charge +1 lies 0.11 eV higher. No negative state was found to be stable in the gap.", "Counting from the valence-band top, the study from r²SCAN+rVV10's energies, in the same gap, has (+2/0) at 0.59 eV.", "At a charge of +2, it has 4 Se at 2.44 to 2.71 Å, where Ag had 4 Se at 2.63 to 2.77 Å, and lies 0.7 Å off the site, and one Se atom has moved 0.8 Å towards the defect's site. At a charge of 0, it has 3 Se at 2.45 to 2.86 Å and 1 As at 2.63 Å, where Ag had 4 Se at 2.63 to 2.77 Å (of which 1 Se is now 3.08 Å away), and lies 0.7 Å off the site.", "No run was made at a negative charge, since the search stops where PBEsol shows no level of the defect's own for more electrons, so such a state isn't ruled out."], "on_the_method": {"known_error": "This sort of defect wasn't checked systematically, but donors' levels deeper than 0.1 eV were 0.3 eV from measured ones on average, and anion vacancies' 0.5 eV."}}, "run_times": {"this_property": ["Our DFT code, r²SCAN single point, 2 runs (48 atoms): 16 s (12 k-points) and 36 s (32 k-points) on 16 vCPUs (Intel Xeon).", "Our DFT code, r²SCAN single point with band energies, 4 runs (48 atoms): from 36 s (18 k-points, bands at 4 k-points) to 1.9 min (12 k-points, bands at 43 k-points) on 16 vCPUs, summing to 4.4 min.", "Our DFT code, HSE06 single point with band energies (48 atoms, 4 k-points, bands at 3 k-points): 3.0 h on 32 vCPUs (Intel Xeon).", "Our DFT code, r²SCAN DFPT Γ-point phonons, permittivity and Born charges with their ground state (48 atoms, 12 k-points, further k-points of its own for the field's response): 9.8 min on 16 vCPUs (Intel Xeon).", "pydefect, finite-size charge corrections, 17 runs: 1 to 3 s each on 4 vCPUs, summing to 37 s.", "Its runs, timed or not, include those on the perfect crystal, and the semilocal search for the defect's structures."]}}